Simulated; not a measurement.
{"material": "Ru(0001) on Si₃N₄(0001) (α-silicon nitride structure)", "family": "metal films on covalent crystals", "design": {"metal": "Ru(0001)", "substrate": "alpha-Si3N4(0001)"}, "interface": "Ru(0001) on Si₃N₄(0001) (α-silicon nitride structure)", "metal_structure": "hcp", "model": "A clean film on a clean face, at 0 K. It is strained to a common cell with at least six of its atoms to a layer, and never to a smaller one or a multiple of that, even where the two lattices match, so it usually meets the face at many different sites. The work of adhesion is the work to part them, or twice the metal's surface energy if that is less. The contact angle follows from it by the Young–Dupré equation.", "method": "r²SCAN+rVV10 with PAW at 450 eV, in the DFT code. The learned potential PET-MAD searched for the face's reconstruction and the film's placing, and DFT relaxed the lowest that it found, with the ceramic's lower half held and the film's outer layers rigid. There is no dipole correction. Each material's crystal and surface energy, and an insulator's band edges, were calculated once beforehand, and aren't among this design's timed runs.", "check_against_measurements": {"summary": "This method failed its check. The work of adhesion was compared with published wetting, mostly read at second hand. Nearly all is of liquid drops, whose works were divided by 0.78, the median ratio of the liquids' measured tensions to the calculated surface energies. On 27 pairs, changes were 0.65 J/m² off, where 0.45 was allowed and predicting none gives 0.61, and the values were 0.7 J/m² too high on average, perhaps because the measured faces were oxidised. Changes of metal on one crystal were 0.44 off, against 0.70, and changes of crystal 0.92, against 0.36. The angle was not scored, and the height and the barrier are unchecked. Only six of the listed crystals were compared, and no film of Sb, Bi or a compound.", "properties": {}}, "known_limit": "The work to part is the strained film's, while the metal's surface energy is the unstrained one. The contact angle, the cap on the work of adhesion and any interface energy therefore mix the two, and may be biased where the strain changes the film's area by over 5%, as it does in this cell. The size of that bias wasn't calculated.", "caution": "Some of these results are doubtful; see the notes after them.", "work_of_adhesion_J_per_m2": 2.57, "work_to_part_J_per_m2": 2.57, "work_to_part_before_sides_relax_J_per_m2": 4.14, "work_to_part_by_PET_MAD_J_per_m2": 1.74, "given_back_as_sides_relax_J_per_m2": {"film": 0.15, "ceramic": 1.43}, "contact_angle_degrees": 102, "metal_surface_energy_J_per_m2": 3.24, "ceramic_surface_energy_mean_of_both_faces_J_per_m2": 2.71, "first_layer_above_highest_ceramic_atom_angstrom": 1.71, "first_layer_to_nearest_ceramic_atom": {"Ru–N": {"least_angstrom": 2.19, "mean_angstrom": 2.25, "film_atoms": 9, "film_atoms_near_the_least": 9, "near_means_within_angstrom": 0.35}, "Ru–Si": {"least_angstrom": 2.38, "mean_angstrom": 2.74, "film_atoms": 9, "film_atoms_near_the_least": 6, "near_means_within_angstrom": 0.35}}, "in_the_top_angstrom_of_a_cell_of_the_bare_face": "4 N and 3 Si", "area_angstrom2": 51.9, "film_principal_strains": [-0.0426, -0.0426], "angle_as_laid_between_film_shortest_in_plane_bond_and_face_shortest_repeat_degrees": 0.0, "k_mesh": [4, 4, 1], "electron_barrier_with_HSE06_edges_eV": 3.69, "ceramic_HSE06_gap_on_its_mesh_eV": 6.14, "barrier_range_over_the_middle_atoms_eV": 0.39, "barrier_definition": "The bulk's HSE06 conduction edge, lined up on the electrostatic potential at the slab's middle atoms, less the slab's r²SCAN+rVV10 Fermi level. The range is the span of those atoms' line-ups. That span is between single sites of a thin, relaxed slab, and isn't the mean's error. In 173 test designs the innermost atoms alone moved the mean by at most about 0.25 eV.", "bulk_HSE06_and_r2SCAN_edges_seconds_on_16_CPUs": 224, "crystals": ["Si₃N₄ is indexed in P31c, with a = 7.742 Å, c = 5.614 Å, as DFT relaxed it. It started from the Materials Project's entry mp-2245, which PET-MAD relaxed first."], "structure_relaxed_by_PET_MAD": {"cell_angstrom": [[-3.871, 6.705, 0.0], [-7.742, 0.0, 0.0], [0.0, 0.0, 29.527]], "elements": ["N", "N", "N", "Si", "Si", "Si", "N", "N", "Si", "Si", "Si", "N", "N", "N", "N", "N", "N", "Si", "Si", "Si", "N", "N", "Si", "Si", "Si", "N", "N", "N", "N", "N", "N", "Si", "Si", "Si", "N", "N", "Si", "Si", "Si", "N", "N", "N", "N", "N", "N", "Si", "Si", "Si", "N", "N", "Si", "Si", "Si", "N", "N", "N", "Ru", "Ru", "Ru", "Ru", "Ru", "Ru", "Ru", "Ru", "Ru", "Ru", "Ru", "Ru", "Ru", "Ru", "Ru", "Ru", "Ru", "Ru", "Ru", "Ru", "Ru", "Ru", "Ru", "Ru", "Ru", "Ru", "Ru", "Ru", "Ru", "Ru", "Ru", "Ru", "Ru", "Ru", "Ru", "Ru"], "positions_angstrom": [[-5.569, 2.568, 6.002], [-2.764, 0.285, 5.84], [-2.72, 3.748, 5.825], [-1.308, 0.948, 6.092], [-4.232, 3.606, 6.315], [-6.131, 0.968, 6.135], [-7.563, 0.58, 5.5], [-7.802, 4.51, 6.773], [-9.345, 3.77, 7.065], [-7.491, 6.225, 7.026], [-6.5, 3.534, 7.199], [-5.12, 4.563, 7.389], [-8.894, 2.123, 7.353], [-5.298, 0.027, 7.271], [-6.613, 2.628, 8.675], [-9.908, 4.387, 8.635], [-6.737, 6.373, 8.647], [-8.056, 1.694, 8.775], [-9.969, 6.11, 8.722], [-5.188, 5.599, 8.76], [-11.6, 6.704, 8.706], [-3.873, 2.236, 9.574], [-3.649, 0.549, 9.915], [-2.522, 3.27, 9.915], [-5.442, 2.886, 9.915], [-1.242, 2.114, 10.137], [-5.29, 0.019, 10.137], [-5.081, 4.572, 10.137], [-6.048, 2.31, 11.44], [-2.85, 0.317, 11.445], [-2.717, 4.083, 11.442], [-1.322, 1.126, 11.574], [-4.185, 5.0, 11.569], [-6.113, 0.58, 11.566], [-0.004, 0.0, 11.591], [-7.742, 4.471, 12.379], [-9.311, 3.827, 12.709], [-7.52, 6.154, 12.707], [-6.399, 3.434, 12.706], [-5.104, 4.58, 12.962], [-8.968, 2.132, 12.964], [-9.16, 6.701, 12.959], [-6.626, 2.578, 14.211], [-9.938, 4.452, 14.214], [-6.668, 6.38, 14.213], [-8.092, 1.704, 14.412], [-9.968, 6.158, 14.409], [-5.176, 5.552, 14.408], [-3.876, 6.706, 14.516], [-3.87, 2.237, 14.61], [-3.59, 0.68, 15.372], [-2.665, 3.262, 15.373], [-5.359, 2.767, 15.37], [-1.264, 2.269, 15.798], [-5.154, -0.029, 15.795], [-5.208, 4.476, 15.796], [-14.164, 8.15, 17.364], [-11.64, 8.22, 17.634], [-16.849, 8.198, 17.356], [-12.909, 5.947, 17.636], [-10.311, 5.983, 17.638], [-15.51, 5.958, 17.619], [-15.461, 10.501, 17.355], [-12.891, 10.431, 17.619], [-18.072, 10.465, 17.614], [-15.492, 7.482, 19.679], [-12.922, 7.466, 19.696], [-10.32, 7.471, 19.701], [-14.198, 5.234, 19.709], [-11.618, 5.213, 19.698], [-9.048, 5.224, 19.711], [-16.764, 9.687, 19.678], [-14.217, 9.685, 19.678], [-11.612, 9.691, 19.709], [-14.2, 8.205, 21.899], [-11.62, 8.205, 21.899], [-16.781, 8.205, 21.899], [-12.91, 5.97, 21.899], [-10.329, 5.97, 21.899], [-15.491, 5.97, 21.899], [-15.491, 10.44, 21.899], [-12.91, 10.44, 21.899], [-18.071, 10.44, 21.899], [-15.49, 7.46, 24.027], [-12.91, 7.46, 24.027], [-10.329, 7.46, 24.027], [-14.2, 5.225, 24.027], [-11.619, 5.225, 24.027], [-9.039, 5.225, 24.027], [-16.781, 9.695, 24.027], [-14.2, 9.695, 24.027], [-11.619, 9.695, 24.027]]}, "structure_relaxed_by_DFT": {"cell_angstrom": [[-3.871, 6.705, 0.0], [-7.742, 0.0, 0.0], [0.0, 0.0, 29.527]], "elements": ["N", "N", "N", "Si", "Si", "Si", "N", "N", "Si", "Si", "Si", "N", "N", "N", "N", "N", "N", "Si", "Si", "Si", "N", "N", "Si", "Si", "Si", "N", "N", "N", "N", "N", "N", "Si", "Si", "Si", "N", "N", "Si", "Si", "Si", "N", "N", "N", "N", "N", "N", "Si", "Si", "Si", "N", "N", "Si", "Si", "Si", "N", "N", "N", "Ru", "Ru", "Ru", "Ru", "Ru", "Ru", "Ru", "Ru", "Ru", "Ru", "Ru", "Ru", "Ru", "Ru", "Ru", "Ru", "Ru", "Ru", "Ru", "Ru", "Ru", "Ru", "Ru", "Ru", "Ru", "Ru", "Ru", "Ru", "Ru", "Ru", "Ru", "Ru", "Ru", "Ru", "Ru", "Ru"], "positions_angstrom": [[-5.569, 2.568, 6.002], [-2.764, 0.285, 5.84], [-2.72, 3.748, 5.825], [-1.308, 0.948, 6.092], [-4.232, 3.606, 6.315], [-6.131, 0.968, 6.135], [-7.563, 0.58, 5.5], [-7.802, 4.51, 6.773], [-9.345, 3.77, 7.065], [-7.491, 6.225, 7.026], [-6.5, 3.534, 7.199], [-5.12, 4.563, 7.389], [-8.894, 2.123, 7.353], [-5.298, 0.027, 7.271], [-6.613, 2.628, 8.675], [-9.908, 4.387, 8.635], [-6.737, 6.373, 8.647], [-8.056, 1.694, 8.775], [-9.969, 6.11, 8.722], [-5.188, 5.599, 8.76], [-11.6, 6.704, 8.706], [-3.873, 2.236, 9.574], [-3.649, 0.549, 9.915], [-2.522, 3.27, 9.915], [-5.442, 2.886, 9.915], [-1.242, 2.114, 10.137], [-5.29, 0.019, 10.137], [-5.081, 4.572, 10.137], [-6.054, 2.311, 11.436], [-2.848, 0.314, 11.438], [-2.716, 4.087, 11.435], [-1.323, 1.127, 11.571], [-4.186, 5.0, 11.566], [-6.112, 0.581, 11.563], [-0.004, 0.002, 11.583], [-7.742, 4.473, 12.383], [-9.312, 3.826, 12.704], [-7.52, 6.156, 12.704], [-6.397, 3.437, 12.704], [-5.102, 4.581, 12.959], [-8.968, 2.133, 12.96], [-9.159, 6.704, 12.955], [-6.619, 2.579, 14.2], [-9.944, 4.449, 14.2], [-6.666, 6.392, 14.2], [-8.083, 1.71, 14.401], [-9.967, 6.151, 14.399], [-5.18, 5.561, 14.4], [-3.873, 6.709, 14.502], [-3.871, 2.239, 14.629], [-3.587, 0.67, 15.38], [-2.656, 3.271, 15.38], [-5.373, 2.777, 15.379], [-1.242, 2.271, 15.798], [-5.162, -0.051, 15.796], [-5.211, 4.501, 15.796], [-14.149, 8.159, 17.37], [-11.63, 8.21, 17.585], [-16.828, 8.184, 17.373], [-12.9, 5.944, 17.586], [-10.301, 5.977, 17.581], [-15.514, 5.947, 17.556], [-15.469, 10.492, 17.371], [-12.868, 10.413, 17.552], [-18.059, 10.472, 17.553], [-15.476, 7.468, 19.658], [-12.906, 7.461, 19.653], [-10.314, 7.456, 19.649], [-14.194, 5.227, 19.669], [-11.614, 5.214, 19.654], [-9.039, 5.216, 19.67], [-16.767, 9.678, 19.657], [-14.206, 9.691, 19.653], [-11.606, 9.688, 19.67], [-14.196, 8.202, 21.836], [-11.615, 8.202, 21.836], [-16.777, 8.202, 21.836], [-12.906, 5.967, 21.836], [-10.325, 5.967, 21.836], [-15.486, 5.967, 21.836], [-15.486, 10.437, 21.836], [-12.906, 10.437, 21.836], [-18.067, 10.437, 21.836], [-15.486, 7.457, 23.964], [-12.906, 7.457, 23.964], [-10.325, 7.457, 23.964], [-14.196, 5.222, 23.964], [-11.615, 5.222, 23.964], [-9.035, 5.222, 23.964], [-16.777, 9.692, 23.964], [-14.196, 9.692, 23.964], [-11.615, 9.692, 23.964]]}, "notes_on_the_results": {"warnings": ["The ceramic's top, from which the height is taken, is at its highest N, and 0.22 Å above the bare face's. Of the atoms in its outer 1 Å, 4 of 5 N have risen by 0.22 to 0.61 Å, 3 of 3 Si have risen by 0.38 Å and 1 of 5 N has sunk by 0.10 Å.", "Relaxed from where they part, the two sides would give 3.02 J/m². The work to part is less, since a side lies lower when it's relaxed as it was first made."]}, "run_times": ["search of a film's placings with PET-MAD (92 atoms): 66 s on 16 vCPUs (AMD EPYC).", "r²SCAN+rVV10 relaxation of a slab, 5 runs (36 to 92 atoms): 35 to 258 s each on 16 vCPUs (AMD EPYC, Intel Xeon).", "r²SCAN+rVV10 levels of a slab (92 atoms): 67 s on 16 vCPUs (AMD EPYC)."]}